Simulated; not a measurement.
{"formula": "Sr2Ag3AuIn4", "space_group": "P-4m2", "property": "optical response and colour of a metal", "method": {"name": "r²SCAN", "program": "dft", "known_error": "In our tests on 21 metals, its reflectance near 633 nm missed the measured one by 4 percentage points in the median, but by 19 to 28 in copper, TiN and AuAl₂, and in an earlier test by 38 in VN."}, "notes": ["The spectrum is that of independent particles, without local fields or spin–orbit coupling. The free electrons' damping isn't calculated, but taken as 0.1 eV. The transitions between bands are smeared by 0.1 eV, and their lifetimes, which would smooth peaks and dips, are left out.", "A reflectance is a flat surface's at normal incidence, and the colour is that of its mirror reflection in daylight. They and ε are means over polarisations. The film is free-standing and has that mean ε, and the sunlight is AM1.5G. The sphere is far smaller than the wavelength, and a value for a range is a mean over photon energy.", "r²SCAN puts the filled d bands of Ag too high, so any transitions from them begin too low, in a true metal by some tenths of an eV.", "The lowest plasmon is taken as the first energy at which ε₁ rises through zero with an ε₂ under 2, or under 5 if that zero is sharp. The strongest peak of energy loss can lie far higher. Over 8 eV ε₁ often grazes zero, so the plasmon can be many eV wide, and another zero could have counted. Its energy hasn't been tested against measurement."], "values": {"unscreened_plasma_energy_of_free_electrons_eV": 5.05, "least_unscreened_plasma_energy_over_polarisations_eV": 2.91, "polarisation_of_plasmon_and_onset": "across c", "lowest_plasmon_eV": 9.44, "interband_onset_eV": null, "reflectance_percent": {"450 nm": 61, "550 nm": 74, "633 nm": 75, "650 nm": 75}, "permittivity_at_633_nm": {"ε1": -15, "ε2": 12}, "interband_ε2": {"0.5 eV": 104, "0.75 eV": 39, "1 eV": 26, "1.25 eV": 23, "1.5 eV": 25, "2 eV": 11, "3 eV": 4.4, "5 eV": 4.4}, "plasmonic_quality_−ε1/ε2_at_633_nm": 1.3, "colour_CIELAB": {"L*": 88, "a*": -2, "b*": 11, "C*": 11}, "sunlight_absorbed_by_an_opaque_piece_percent": 28, "daylight_through_a_10_nm_film_percent": 38, "width_of_hyperbolic_range_eV": 0.0, "absorption_of_a_small_sphere_in_water_um2_per_um3": {"400 to 700 nm": 32, "700 to 1350 nm": 4.0}, "mean_interband_ε2_from_800_to_2500_nm": 36}, "structure": {"cell": {"a": 4.695, "c": 11.502}, "sites": [["Sr", "2g", 0, 0.5, 0.2427], ["Ag", "1a", 0, 0, 0], ["Ag", "2g", 0, 0.5, 0.6379], ["Au", "1b", 0.5, 0.5, 0], ["In", "1c", 0.5, 0.5, 0.5], ["In", "1d", 0, 0, 0.5], ["In", "2g", 0, 0.5, 0.8748]], "relaxed_in": "r²SCAN", "starting_structure": "a calculated one from the Alexandria database"}, "ground_state": {"method": "r²SCAN", "program": "dft", "energy_above_hull_meV_per_atom": 43, "magnetic_order": "none"}, "notes_on_the_results": {"notes": ["The free electrons' plasma energy is 5.05 eV (5.8 across c and 2.9 along c). The plasmon is given for light polarised across c, where the crystal conducts best. With the transitions between bands, the lowest plasmon lies at 9.44 eV, where that polarisation's ε₁ rises through zero and ε₂, with the free electrons' part, is 1.1. By axis, the lowest plasmons are: none under 8 eV across c and 2.98 eV (a zero at 0.16 eV is too damped) along c.", "Up to 8 eV, the mean ε₂ of the transitions between bands has a local peak of 6.6 at 3.4 eV. For light polarised across c, the ε₂ of the transitions between bands is already over 1 at 0.3 eV, the lowest energy that is looked at, so no onset is given. A clear window, in which it stays under 1 just above the plasmon, is looked for only where the plasmon lies under 5 eV.", "At 633 nm, depending on the polarisation, it reflects 77% across c and 71% along c, a contrast of 6 points.", "Between 0.5 and 5 eV, a small sphere of it in water absorbs with its most prominent peak at 2.88 eV, where its cross-section for each volume is 61 μm² per μm³ and ε is −1.4 + 3.6i for the polarisation that absorbs most. By 5 eV that cross-section has risen further, to 100. The sphere's plasmon needs ε₁ near −3.5 and a small ε₂.", "From 2.99 eV to 3.38 eV, ε₁ is negative for one polarisation and positive for another, and that is the widest of several such stretches. But to count as hyperbolic it has to be larger in size than ε₂ in both, and no such range is 0.05 eV wide. Within that stretch it comes nearest at 3.16 eV, where ε is −3.0 + 4.9i across c and 1.9 + 6.0i along c."]}, "run_times": {"this_property": ["r²SCAN single point with independent-particle optics (10 atoms, 256 k-points, 128-point k-mesh for the optics, 159 bands, k·p interpolation between the k-points): 2.4 min on 4 vCPUs (AMD EPYC)."]}}